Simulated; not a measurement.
{"formula": "VRhPdZn", "space_group": "P4mm", "property": "electric field gradients and quadrupole couplings", "method": {"name": "r²SCAN", "program": "our DFT code", "known_error": "In our tests on 74 crystals, none a known magnet or with a U, 83 quadrupole couplings lay typically 10% from the measured ones, but small ones can be far off, and in four salts with nearly degenerate d orbitals Fe's Mössbauer splittings were mostly 1.6 to 3 times too large."}, "notes": ["The gradients are for atoms at rest. Vzz is the tensor's principal value of largest size. A coupling is the size of eQVzz/h, for the isotope's tabulated quadrupole moment Q (Stone, IAEA, INDC(NDS)-0833, 2021).", "The gradient at Pd is what is left of large parts that cancel. In our repeats of gradients over 0.3 × 10²¹ V/m² that passed our other checks, our DFT code's and VASP's sizes differed by over a quarter at 3 of 36 sites of Pd and 12 of 55 of Pt.", "The remaining notes are on the crystal's structure and ground state.", "A non-collinear magnetic order, of which none was calculated, may be lower.", "r²SCAN can give a metal moments that are too large, or that the real one lacks, and can choose the wrong order."], "caution": "Some of these results are doubtful; see the notes after them.", "structure": {"cell": {"a": 2.822, "c": 6.952}, "sites": [["V", "1a", 0, 0, 0], ["Rh", "1b", 0.5, 0.5, 0.2312], ["Pd", "1b", 0.5, 0.5, 0.7323], ["Zn", "1a", 0, 0, 0.4803]], "relaxed_in": "r²SCAN", "starting_structure": "a calculated one from the Alexandria database"}, "values": {"sites": {"V": {"Vzz_1e21_V_per_m2": 0.84, "asymmetry": 0.1, "Vzz_axis": "at 45° to its shortest bond (to Rh)", "isotope": "51V", "quadrupole_coupling_size_MHz": 1.06, "highest_NQR_line_MHz": 0.227}, "Rh": {"Vzz_1e21_V_per_m2": 3.63, "asymmetry": 0.22}, "Pd": {"Vzz_1e21_V_per_m2": 2.74, "asymmetry": 0.03, "isotope": "105Pd", "quadrupole_coupling_size_MHz": 43.7, "highest_NQR_line_MHz": 13.1}, "Zn": {"Vzz_1e21_V_per_m2": -0.83, "asymmetry": 0.3, "isotope": "67Zn", "quadrupole_coupling_size_MHz": 2.46, "highest_NQR_line_MHz": 0.726}}}, "ground_state": {"method": "r²SCAN", "program": "our DFT code", "energy_above_hull_meV_per_atom": 70, "magnetic_order": "antiferromagnetic"}, "notes_on_the_results": {"notes": ["Among the atoms of V, Vzz lies along 2 different directions.", "By Löwdin's projections, V's d orbitals hold 3.79 electrons, and dxy + dx²−y² − (dxz + dyz)/2 − dz² is +0.13, with z along the axis of Vzz. These counts move charge from anions to cations, so they compare only between sites with like neighbours, and to about 0.03 electron. A positive imbalance makes Vzz more positive, but uneven p orbitals, which aren't counted, often outweigh it.", "At Rh, Pd and Zn, a coarser mesh of k-points may change the gradient by up to a quarter, or by 0.04 × 10²¹ V/m² where it is small.", "The gradients are those of the magnetic state, whose order, uneven filling of the orbitals or slight distortion can give a site a gradient or an asymmetry that the structure's symmetry forbids. Where it makes a site's atoms differ, the largest is given. Vzz runs from +2.99 to +3.63 at Rh and from +2.22 to +2.74 at Pd. An NQR line leaves out the hyperfine field of that order, which would split it.", "The remaining notes are on the crystal's structure and ground state.", "In its magnetic order, a distortion shifts atoms by up to 0.06 Å, which is averaged out in the structure that is given."]}, "run_times": {"this_property": ["Our DFT code, r²SCAN single point with electric field gradients, 2 runs (16 atoms, spin-polarised): 63 s (792 k-points) and 64 s (432 k-points) on 16 vCPUs (AMD EPYC).", "Our DFT code, r²SCAN single point (16 atoms, 1,152 k-points, spin-polarised): 2.9 min on 16 vCPUs (AMD EPYC).", "Together these used 80 vCPU-minutes."]}}